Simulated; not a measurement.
{"formula": "NbFe4Co", "space_group": "F-43m", "property": "band gap", "method": {"name": "HSE06, without phonons or spin–orbit coupling", "program": "dft", "known_error": "In our tests HSE06 closed several narrow gaps, of up to 0.3 eV, and an optical one of 0.75 eV. A zero can also be false where the real crystal has a lower symmetry."}, "notes": ["The remaining notes are on the crystal's structure and ground state.", "r²SCAN puts the magnetic metals Cr, Fe and Co too low in energy beside many of their compounds, so one that has been made can seem unstable, most of all where that element is among its competing phases.", "r²SCAN can give a metal moments that are too large, or that the real one lacks, and can choose the wrong order."], "structure": {"cell": {"a": 6.713}, "sites": [["Nb", "4a", 0, 0, 0], ["Fe", "16e", 0.6248, 0.6248, 0.6248], ["Co", "4c", 0.25, 0.25, 0.25]], "relaxed_in": "r²SCAN", "starting_structure": "a calculated one from the Alexandria database"}, "values": {"band_gap_eV": 0.0}, "ground_state": {"method": "r²SCAN", "program": "dft", "energy_above_hull_meV_per_atom": 155, "band_gap_eV": 0.0, "magnetic_order": "ferrimagnetic"}, "notes_on_the_results": {"notes": ["Neither spin has a gap at the Fermi level in HSE06."]}, "run_times": {"this_property": ["HSE06 single point with band energies (6 atoms, 6×6×6 k-mesh, bands at 6 k-points, spin-polarised): 35 s on 16 vCPUs (AMD EPYC).", "HSE06 single point (6 atoms, 6×6×6 k-mesh, spin-polarised): 26 s on 16 vCPUs (AMD EPYC).", "Together these used 16 vCPU-minutes."]}}